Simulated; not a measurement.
{"formula": "AgInGeS3", "space_group": "Cmcm", "property": "Bader charges", "method": {"name": "r²SCAN, with Bader's analysis of the density", "program": "our DFT code", "known_error": "In our tests on over 100 crystals, our DFT code's and VASP's mean charges of an element differed by 0.01 e in the median, and by about 0.3 e at most, in perchlorates, where our DFT code's match a calculation with all the electrons."}, "notes": ["A Bader charge is not an oxidation state: in a salt it's usually smaller, and in an alloy it also counts how the atoms share the space.", "Our own script averages the atoms' charges, and gives any maximum of the density on a bond between two like atoms of a non-metal or metalloid to those atoms.", "The remaining notes are on the crystal's structure and ground state.", "r²SCAN puts Cu's and Ag's filled d levels too high, so such a compound's gap is typically 0.6 to 1.1 eV too narrow, and can close."], "values": {"mean_charges_e": {"Ag": 0.35, "In": 1.44, "Ge": 0.86, "S": -0.88}, "mean_basin_volumes_Å3": {"Ag": 21.9, "In": 14.8, "Ge": 18.1, "S": 25.2}}, "structure": {"cell": {"a": 3.696, "b": 13.785, "c": 10.234}, "sites": [["Ag", "4c", 0, 0.3324, 0.25], ["In", "4a", 0, 0, 0], ["Ge", "4c", 0, 0.6694, 0.25], ["S", "4c", 0, 0.0527, 0.25], ["S", "8f", 0, 0.3693, 0.0187]], "relaxed_in": "r²SCAN", "starting_structure": "a calculated one from the Open Quantum Materials Database"}, "ground_state": {"method": "r²SCAN", "program": "our DFT code", "energy_above_hull_meV_per_atom": 97, "magnetic_order": "none"}, "run_times": {"this_property": ["Our DFT code, r²SCAN single point with Bader charges (12 atoms, 160 k-points): 29 s on 4 vCPUs (AMD EPYC)."]}}